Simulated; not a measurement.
{"formula": "In6WO12", "space_group": "R-3", "property": "barrier to an ion's migration", "of": {"ion": "O", "charge": -2, "mechanism": "vacancy", "path": "the easiest"}, "method": {"name": "r²SCAN in a supercell, on paths from nudged elastic bands in the learned potential PET-MAD", "program": "The DFT code, with UPET 0.3.1 and ASE 3.30 for the paths", "known_error": "For doubly charged ions in crystals without moments we have compared only four barriers with measurements, which plain r²SCAN missed by 0.1 to 0.3 eV, three of them too low."}, "notes": ["The barrier is the least energy, above the lowest form of one isolated vacancy, at which the hops that were found join into an endless path. The energy to make the vacancy, its binding to other defects, and zero-point motion are left out.", "The supercell has 57 atoms and repeats every 9.0 Å, with the crystal's lattice held. The vacancy is made by removing O²⁻, against a uniform background charge, so no polaron goes with it.", "The potential's own figures come from structures that the learned potential PET-MAD relaxed and DFT didn't. The potential was trained on r²SCAN, and has no notion of charge.", "An element's sites are numbered in the order in which the structure lists them.", "The search follows a limited number of forms and hops, and can miss a lower path.", "Fixed settings of the search for hops, unless a run says otherwise: BFGS relaxes the defect's forms to 0.015 eV/Å or for 150 steps, whichever comes first. Each hop is first relaxed halfway along, in up to 5 of the roomiest ways past the atoms in between. Only hops that may bear on a barrier, and a few more, get a band, by one of those ways. Another way gets one only if its middle lies below that band's top, so a lower way can be missed. A band starts with 5 to 9 images between its ends, and has springs of 1 eV/Å² and the improved tangent. FIRE moves it to 0.3 eV/Å or for 25 steps, and then, with its top image climbing and looser limits for the others, to 0.04 eV/Å or for 80 steps. A band that passes a resting place is split there. A top image that hasn't settled is then moved on its own, by BFGS. A hop is given up if its ends relax to other places, if over 0.12 eV/Å is left on its top image, or if an atom jumps over 2.2 Å between images. In a larger cell BFGS relaxes each form and saddle to 0.01 eV/Å or for 110 steps, with a saddle kept from moving along its band. Any band still running 120 minutes into the search is stopped, and so is any relaxation at 180 minutes.", "Fixed settings of DFT's correction of a hop: it takes up to 10 quasi-Newton steps, which start from the potential's force constants and move no atom over 0.2 Å. They end once the next is predicted to change the energy by under 0.02 eV, or 0.06 after the last that is allowed, and that change is added. A saddle whose first forces reach 0.15 eV/Å (rms) is also tested by a step off it, if any step is left.", "The values leave out spin–orbit coupling.", "The remaining notes are on the crystal's structure and ground state.", "The gap in r²SCAN is typically 20 to 30% too narrow, by our tests."], "caution": "Some of these results are doubtful; see the notes after them.", "values": {"barrier_eV": 0.98, "path_crosses_the_crystal": "in all three directions", "hops_calculated_in_DFT": [{"between": "O1 and O2", "length_Å": 2.92, "direction": "along ⟨2 −1 2⟩", "saddle_above_the_lowest_form_eV": 0.98}], "energy_above_the_lowest_form_eV": {"O1": 0.0, "O2": 0.45}, "neighbours_of_the_moving_ion": {"at_the_limiting_saddle": "2 In at 2.04 Å and 1 W at 2.38 Å", "nearest_other_atom_there": "O at 2.54 Å", "nearest_In_there_had_they_not_moved": "1.90 Å", "nearest_In_when_it_is_on_its_lattice_site": "4 at 2.07 to 2.25 Å"}, "by_the_learned_potential_alone": {"barrier_without_size_correction_eV": 1.01, "energies_along_the_limiting_hop_without_size_correction_eV": [0.0, 0.09, 0.12, 1.01, 0.79, 0.52, 0.31], "limiting_hop_bows_by_Å": 0.7}}, "structure": {"cell": {"a": 9.517, "c": 8.951}, "sites": [["In", "18f", 0.0331, 0.2492, 0.6442], ["W", "3a", 0, 0, 0], ["O", "18f", 0.0167, 0.1766, 0.8813], ["O", "18f", 0.0193, 0.2186, 0.3945]], "relaxed_in": "r²SCAN", "starting_structure": "a measured one from the Crystallography Open Database"}, "ground_state": {"method": "r²SCAN", "program": "dft", "energy_above_hull_meV_per_atom": 7, "magnetic_order": "none"}, "notes_on_the_results": {"notes": ["As the potential relaxes it in this supercell, without DFT, the vacancy is lowest at O1. It is 0.30 eV higher at O2.", "The path also needs 2 other kinds of hop, with lower saddles, which this calculation left to the potential. The path that was followed crosses the crystal in the ab plane. With other hops, which only the potential followed here and puts no higher than the limiting one, a path crosses the crystal in all three directions.", "The barrier isn't corrected for the strain between the defect and its periodic copies, which is often worth 0.1 eV. The potential's correction, from a cell of 171 atoms (13.1 Å), wasn't applied, since its energies shift there against each other by up to 0.27 eV, which for an anion's vacancy may come from a change of its charge in the potential, and not from strain. By a sum over point charges, the charge's interaction with its copies makes the barrier too high by about 1.9 eV divided by the static permittivity, which wasn't calculated.", "On the potential's vacancy and saddle, r²SCAN found forces of 0.10 eV/Å (rms). Relaxing them in r²SCAN moved atoms by up to 0.06 Å. That took 1 step for the vacancy and 1 step for the saddle.", "Of 14 candidate hops, the potential has a finished band for 9. With no correction for the cell's size, it has the limiting hop's top at 1.01 eV. The lowest hops that this calculation left to the potential are one from O1 to O1, of 2.78 Å in the ab plane, with its top at 0.14 eV; one from O1 to O1, of 2.66 Å, at 0.27 eV; one from O1 to O2, of 3.07 Å, at 0.64 eV. Those with no finished band include one from O2 to O2, of 3.46 Å in the ab plane, whose roughly relaxed middle lies at 1.62 eV.", "Joining hops into one network in all three directions takes 0.98 eV, by a calculation that rests partly on structures which only the potential relaxed.", "In the supercell the potential has 1.01 eV for the saddle that limits its own easiest path, and on the same structures, with no atom moved, a second potential, PET-OMat, has 1.03 eV."]}, "run_times": {"this_property": ["The learned potential PET-MAD, relaxations and nudged elastic bands for a vacancy's hops, then single points of the smaller cell in PET-OMat (56 atoms, at least 9 paths, minima and saddles relaxed again with 170 atoms): 28 min on 16 vCPUs (AMD EPYC).", "The learned potential PET-MAD, finite-difference Hessian to precondition DFT's steps, 3 runs (56 atoms): 41 to 43 s each on 4 vCPUs (Intel Xeon), summing to 2.1 min.", "r²SCAN single point, 6 runs (56 atoms, 1 k-point, charged cell): 13 to 29 s each on 4 vCPUs, summing to 2.1 min.", "Together these used 7.6 vCPU-hours."]}}